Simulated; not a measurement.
{"formula": "Fe3Ni3Pt2", "space_group": "Pmmm", "property": "orbital make-up of the electronic states", "method": {"name": "r²SCAN, with Löwdin's projections of the states", "program": "our DFT code", "known_error": "In our tests on 61 crystals, our DFT code and VASP agreed within 0.05 eV on a centre and 1 point on a share nine times in ten, but another choice of orbitals often changes a share by 10 to 60% of itself, and typically moves a centre by 0.1 eV, or by 0.3 for an early metal's d and 0.7 for a metal's p."}, "notes": ["Our DFT code projects the states on free atoms' orbitals, made orthogonal by Löwdin's method, and our own script averages over energy, so counts and shares are approximate.", "A shell's centre is the mean energy of the middle 80% of its filled states, over all its element's atoms, and its marks are the means around their 10% and 90% points. Its count includes its share of the bonds, so a formally empty shell has one too.", "Energies are from the Fermi level, and states are counted down to −12 eV. A shell may have gaps between its marks, so its centre is a mean and needn't be a level. Weight in a distant band can pull a mark far out, and the centre too.", "Densities of states are of both spins, and are converged to about 5%, except beside narrow peaks and in dips. Those at the Fermi level are averaged over about 0.1 eV, so beside a steep edge they take in its tail.", "The rest of the states lies in shells that aren't named, such as most elements' outer s, or in no orbital, as between the atoms. Most metals' empty p shells aren't projected on, so their neighbours' counts and shares take in part of that weight.", "These states are calculated without spin–orbit coupling, which would split Pt 5d.", "The remaining notes are on the crystal's structure and ground state.", "r²SCAN can give a metal moments that are too large, or that the real one lacks, and can choose the wrong order."], "structure": {"cell": {"a": 3.664, "b": 3.684, "c": 7.379}, "sites": [["Fe", "1a", 0, 0, 0], ["Fe", "2s", 0.5, 0, 0.2535], ["Ni", "1c", 0, 0, 0.5], ["Ni", "1f", 0.5, 0.5, 0], ["Ni", "1h", 0.5, 0.5, 0.5], ["Pt", "2r", 0, 0.5, 0.2533]], "relaxed_in": "r²SCAN", "starting_structure": "a calculated one from the Materials Project"}, "values": {"filled_shells": {"Fe 3d": {"electrons_per_atom": 6.6, "centre_eV": -3.43, "lower_mark_eV": -5.6, "upper_mark_eV": -1.1}, "Ni 3d": {"electrons_per_atom": 8.8, "centre_eV": -2.24, "lower_mark_eV": -4.4, "upper_mark_eV": -1.0}, "Pt 5d": {"electrons_per_atom": 9.1, "centre_eV": -4.1, "lower_mark_eV": -6.0, "upper_mark_eV": -1.5}}, "states_at_the_fermi_level_per_eV_per_atom": 0.46, "mean_states_per_eV_per_atom_in_ranges_from_the_fermi_level": {"−1.5 to 0 eV": 1.1, "−0.3 to 0 eV": 0.47, "0 to 0.3 eV": 0.55, "0 to 1.5 eV": 0.84}, "shares_at_the_fermi_level_percent": {"Fe 3d": 36, "Ni 3d": 33, "Pt 5d": 9, "the rest": 21}, "states_at_the_fermi_level_per_eV_per_atom_of_its_element": {"Fe 3d": 0.44, "Ni 3d": 0.41, "Pt 5d": 0.17}}, "ground_state": {"method": "r²SCAN", "program": "our DFT code", "energy_above_hull_meV_per_atom": 0, "magnetic_order": "ferromagnetic"}, "notes_on_the_results": {"notes": ["Within 1.5 eV of the Fermi level the density of states, per eV and atom and averaged over about 0.1 eV, is highest (2.26) at the lower end of that range. Within 1.5 eV of the Fermi level it is lowest (0.42) at −0.10 eV."]}, "run_times": {"this_property": ["Our DFT code, r²SCAN single point with density of states (8 atoms, 500 k-points, 2,916-point k-mesh for the density of states, spin-polarised): 59 s on 16 vCPUs (AMD EPYC)."]}}